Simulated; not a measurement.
{"formula": "PbGeI4", "space_group": "C2/m", "property": "relaxed structure and formation energy", "method": {"name": "r²SCAN+rVV10", "program": "dft", "known_error": "On layered crystals in our tests, it missed measured formation enthalpies by 0.08 eV per atom and volumes by 1.9% on average. Its competing phases and elements may have used any of our builds. Put on one zero, their energies agreed within 0.13 meV per atom in nine of ten, but about one magnetic run in fifty ended in another state."}, "notes": ["A learned potential took the relaxation's first steps, and DFT finished it. No distortion of lower symmetry was looked for, except any that an order of spins or orbitals brings, so the crystal may be unstable against one.", "The values with spin–orbit coupling rest on a further run, with no atom moved. All the others leave it out. In our tests on four compounds of Pb, formation energies lay 0.12 eV per atom below measured enthalpies on average without the coupling, and 0.03 below with it.", "The hull is built from a list of measured and predicted phases of these elements, in the same method. Most of those were relaxed by a learned potential and then loosely by DFT, which in a few left the potential's cell as it was.", "Without spin–orbit coupling, which lowers free atoms of Tl, Pb, Bi and Po, the cohesive energy is too high.", "A label such as I1 counts that element's sites, in the structure's order.", "The formation energy is relative to fcc Pb, diamond Ge and solid I₂.", "Our list of phases has no other structure of this formula, so none was compared.", "Without spin–orbit coupling, the gap in r²SCAN+rVV10 of a halide of Tl or Pb is typically about 10% too narrow.", "With spin–orbit coupling a gap in r²SCAN+rVV10 is usually too narrow, so it needn't be nearer the real one than the gap without."], "values": {"formation_energy_eV_per_atom": -0.508, "energy_above_hull_meV_per_atom": 11, "cohesive_energy_eV_per_atom": 2.67, "band_gap_eV": 2.34, "gap_is_direct": true, "least_direct_gap_eV": 2.34, "density_g_per_cm3": 5.58, "volume_Å3_per_atom": 39.06, "magnetic_order": "none", "formation_energy_with_spin_orbit_eV_per_atom": -0.459, "band_gap_with_spin_orbit_eV": 1.89, "least_direct_gap_with_spin_orbit_eV": 1.89, "dimensions_of_bonding": 2, "is_polar": false, "nearest_neighbours_Å": {"Ge–I": 3.03, "Pb–I": 3.21}, "neighbours": {"Pb": "6 I (4 at 3.21 and 2 at 3.22 Å) [PbI₆ octahedron, angles 85 to 95°]", "Ge": "6 I at 3.03 Å [GeI₆ octahedron, angles 87 to 93°]", "I1": "2 Ge at 3.03 Å and 1 Pb at 3.22 Å", "I2": "1 Ge at 3.03 Å and 2 Pb at 3.21 Å"}, "lowest_mixture_of_other_formulas": [{"formula": "GeI2", "space_group": "R-3m", "share_of_atoms": 0.5, "formation_energy_eV_per_atom": -0.307, "structure_is_from": "the Materials Project"}, {"formula": "PbI2", "space_group": "P6_3mc", "share_of_atoms": 0.5, "formation_energy_eV_per_atom": -0.732, "structure_is_from": "the Materials Project"}], "energy_above_that_mixture_meV_per_atom": 11}, "structure": {"cell": {"a": 14.219, "b": 4.362, "c": 7.69, "beta": 100.65}, "sites": [["Pb", "2a", 0, 0, 0], ["Ge", "2d", 0, 0.5, 0.5], ["I", "4i", 0.1258, 0, 0.3931], ["I", "4i", 0.367, 0, 0.1438]], "relaxed_in": "r²SCAN+rVV10", "before_relaxation": {"source": "a calculated one from the Alexandria database", "space_group": "C2/m", "cell": {"a": 15.554, "b": 4.452, "c": 7.827, "beta": 102.17}, "sites": [["Pb", "2a", 0, 0, 0], ["Ge", "2d", 0, 0.5, 0.5], ["I", "4i", 0.1154, 0, 0.3994], ["I", "4i", 0.3785, 0, 0.1385]]}}, "notes_on_the_results": {"notes": ["Through its 6 I, Pb shares edges with 2 Pb and 4 Ge. Through its 6 I, Ge shares edges with 4 Pb and 2 Ge.", "The strongest bonds, judged by their lengths, form layers, and the shortest contact between those is I–I at 4.22 Å.", "No moments survive from a start with parallel spins.", "The band gap is direct, at the zone-boundary point k = (1, 0, 0). Here k is in the reciprocal axes of the conventional cell."]}, "run_times": {"relaxation_and_ground_state": ["The learned potential PET-MAD, first guess at the structure, which DFT may not use (6 atoms): 10 s on 4 vCPUs (AMD EPYC).", "r²SCAN+rVV10 single point, 2 runs (6 atoms): 9 s (30 k-points) and 20 s (36 k-points, spin-polarised) on 4 vCPUs (Intel Xeon).", "r²SCAN+rVV10 relaxation (6 atoms, 36 k-points, 7 steps): 24 s on 4 vCPUs (Intel Xeon).", "r²SCAN+rVV10 relaxation (6 atoms, 200 k-points, 5 steps): 16 s on 16 vCPUs (Intel Xeon).", "r²SCAN+rVV10 single point with band energies (6 atoms, 48 k-points, bands at 97 k-points): 17 s on 16 vCPUs (Intel Xeon).", "r²SCAN+rVV10 single point with band energies, 2 runs (6 atoms, 48 k-points): 13 s (bands at 15 k-points) and 16 s (bands at 31 k-points) on 4 vCPUs (Intel Xeon).", "r²SCAN+rVV10+SOC single point with band energies, 2 runs (6 atoms, 30 k-points): 12 s (with a search for the band edges over many further k-points) and 14 s (bands at 13 k-points) on 16 vCPUs (Intel Xeon).", "Together these used 22 vCPU-minutes."]}}